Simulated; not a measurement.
{"formula": "Ti2MnRh2CuGa2", "space_group": "P-4m2", "property": "electron–phonon coupling and superconductivity", "method": {"name": "Harmonic phonons and their coupling to the electrons by linear response in r²SCAN, without spin–orbit coupling, and then the isotropic Eliashberg equations, with an assumed μ* of 0.13, the conventional value (arXiv:cond-mat/9604124), which we take at the phonons' root mean square energy", "program": "dft", "known_error": "In our tests on 39 superconductors it gave 0.3 to 5.5 times the measured transition temperature, and typically 1.3 times, on 20 its λ was typically 1.5 times the value inferred from experiment, and a few metals that hardly superconduct, or don't, got transitions of up to 12 K."}, "notes": ["The mesh of phonons stands for a supercell 12 Å wide. The electrons' smearing of 0.4 eV, with which the phonons were calculated, can hide a weak charge-density wave. For the sums over the Fermi surface, the phonons and their coupling were interpolated onto a much denser mesh.", "A transition temperature of zero means that none was found down to 0.1 K."], "caution": "Some of these results are doubtful; see the notes after them.", "structure": {"cell": {"a": 4.211, "c": 6.069}, "sites": [["Ti", "2g", 0, 0.5, 0.2388], ["Mn", "1a", 0, 0, 0], ["Rh", "1b", 0.5, 0.5, 0], ["Rh", "1d", 0, 0, 0.5], ["Cu", "1c", 0.5, 0.5, 0.5], ["Ga", "2g", 0, 0.5, 0.7528]], "relaxed_in": "r²SCAN", "starting_structure": "a calculated one from the Open Quantum Materials Database"}, "values": {"electron_phonon_coupling_lambda": 0.2, "lambda_by_the_element_that_moves": {"Ti": 0.04, "Mn": 0.02, "Rh": 0.06, "Cu": 0.04, "Ga": 0.04}, "three_lowest_branches_share_of_lambda_percent": 30, "most_strongly_coupled_share_of_the_zone_that_gives_half_of_lambda_percent": 43, "superconducting_temperature_K": 0.0, "superconducting_temperature_at_other_mu_star_K": {"0.10": 0, "0.16": 0}, "superconducting_temperature_anisotropic_K": 0.0, "sommerfeld_coefficient_with_phonon_enhancement_mJ_per_K2_per_mol_of_formula_units": 7.0, "states_of_both_spins_at_fermi_level_per_eV_per_atom": 0.31, "plasma_energy_eV": 3.2, "root_mean_square_fermi_speed_1e6_m_per_s": 0.41, "coupling_weighted_logarithmic_mean_phonon_energy_meV": 18, "coupling_weighted_root_mean_square_phonon_energy_meV": 22, "lambda_times_mean_square_phonon_energy_meV2": 100, "phonon_energy_below_which_half_of_lambda_lies_meV": 17, "highest_phonon_energy_meV": 39}, "ground_state": {"method": "r²SCAN", "program": "dft", "energy_above_hull_meV_per_atom": 43, "magnetic_order": "none"}, "notes_on_the_results": {"notes": ["With an eighth of the points on the mesh for the Fermi surface, λ comes out within 1%. The full mesh's density of states is within 3% of the converged one. The phonons' own mesh wasn't refined. At q = (0.5, 0, 0), q = (0.5, 0, 0.5), q = (0.5, 0.5, 0) and q = (0.5, 0.5, 0.5) in the reciprocal axes of the cell that is given, where a distortion would double the primitive cell, the phonons are merely interpolated, so an instability there could be missed."]}, "run_times": {"this_property": ["r²SCAN single point, 2 runs (8 atoms): 11 s (96 k-points) and 30 s (810 k-points) on 4 vCPUs (Intel Xeon).", "r²SCAN relaxation (8 atoms, 384 k-points, 2 steps): 24 s on 4 vCPUs (Intel Xeon).", "r²SCAN DFPT electron–phonon coupling with its ground state, Boltzmann resistivity and Eliashberg equations (8 atoms, 486 k-points, 18-point q-mesh, 9,216-point fine k- and q-mesh): 11 min on 60 vCPUs (Intel Xeon).", "Together these used 11 vCPU-hours."]}}